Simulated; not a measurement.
{"material": "Pd(111) on CoSi(001) (FeSi structure)", "family": "metal films on ceramics with which they would react", "design": {"metal": "Pd(111)", "substrate": "CoSi(001)"}, "interface": "Pd(111) on CoSi(001) (FeSi structure)", "metal_structure": "fcc", "model": "A clean film on a clean face, at 0 K. It is strained to a common cell with at least six of its atoms to a layer, and never to a smaller one or a multiple of that, even where the two lattices match, so it usually meets the face at many different sites. The work of adhesion is the work to part them, or twice the metal's surface energy if that is less. The contact angle follows from it by the Young–Dupré equation.", "method": "r²SCAN+rVV10 with PAW at 450 eV, in the DFT code. The learned potential PET-MAD searched for the face's reconstruction and the film's placing, and DFT relaxed the lowest that it found, with the ceramic's lower half held and the film's outer layers rigid. There is no dipole correction. Each material's crystal and surface energy, and an insulator's band edges, were calculated once beforehand, and aren't among this design's timed runs.", "check_against_measurements": {"summary": "This method failed its check. On 45 pairs that would react, changes in the work of adhesion were 1.3 J/m² from those of liquid drops, mostly read at second hand, where 0.45 was allowed and predicting none gives 0.94. Under half of the large changes had the right sign. The drops' works were divided by 0.78, for temperature. A real drop lies on the products of its reaction, while this film lies on the unreacted crystal. The angle was not scored, and the height and any barrier are unchecked.", "properties": {}}, "work_of_adhesion_J_per_m2": 3.78, "work_to_part_J_per_m2": 3.86, "work_to_part_before_sides_relax_J_per_m2": 4.14, "work_to_part_by_PET_MAD_J_per_m2": 3.32, "given_back_as_sides_relax_J_per_m2": {"film": 0.22, "ceramic": 0.06}, "contact_angle_degrees": 0, "metal_surface_energy_J_per_m2": 1.89, "ceramic_surface_energy_mean_of_both_faces_J_per_m2": 2.4, "first_layer_above_highest_ceramic_atom_angstrom": 1.86, "first_layer_to_nearest_ceramic_atom": {"Pd–Co": {"least_angstrom": 2.36, "mean_angstrom": 2.6, "film_atoms": 15, "film_atoms_near_the_least": 11, "near_means_within_angstrom": 0.35}, "Pd–Si": {"least_angstrom": 2.25, "mean_angstrom": 2.54, "film_atoms": 15, "film_atoms_near_the_least": 10, "near_means_within_angstrom": 0.35}}, "in_the_top_angstrom_of_a_cell_of_the_bare_face": "2 Si and 2 Co", "area_angstrom2": 95.7, "film_principal_strains": [0.0057, -0.0323], "angle_as_laid_between_film_shortest_in_plane_bond_and_face_shortest_repeat_degrees": 12.5, "k_mesh": [3, 3, 1], "crystals": ["CoSi is indexed in P213, with a = 4.376 Å, as DFT relaxed it. It started from the Crystallography Open Database's entry 1010036, which PET-MAD relaxed first."], "structure_relaxed_by_PET_MAD": {"cell_angstrom": [[4.376, 8.751, 0.0], [-8.751, 4.376, 0.0], [0.0, 0.0, 27.182]], "elements": ["Co", "Co", "Co", "Co", "Co", "Si", "Si", "Si", "Si", "Si", "Si", "Si", "Si", "Si", "Si", "Co", "Co", "Co", "Co", "Co", "Co", "Co", "Co", "Co", "Co", "Si", "Si", "Si", "Si", "Si", "Si", "Si", "Si", "Si", "Si", "Co", "Co", "Co", "Co", "Co", "Co", "Co", "Co", "Co", "Co", "Si", "Si", "Si", "Si", "Si", "Si", "Si", "Si", "Si", "Si", "Co", "Co", "Co", "Co", "Co", "Co", "Co", "Co", "Co", "Co", "Si", "Si", "Si", "Si", "Si", "Si", "Si", "Si", "Si", "Si", "Co", "Co", "Co", "Co", "Co", "Pd", "Pd", "Pd", "Pd", "Pd", "Pd", "Pd", "Pd", "Pd", "Pd", "Pd", "Pd", "Pd", "Pd", "Pd", "Pd", "Pd", "Pd", "Pd", "Pd", "Pd", "Pd", "Pd", "Pd", "Pd", "Pd", "Pd", "Pd", "Pd", "Pd", "Pd", "Pd", "Pd", "Pd", "Pd", "Pd", "Pd", "Pd", "Pd", "Pd", "Pd", "Pd", "Pd", "Pd", "Pd", "Pd", "Pd", "Pd", "Pd", "Pd", "Pd", "Pd", "Pd", "Pd", "Pd", "Pd", "Pd", "Pd", "Pd", "Pd"], "positions_angstrom": [[-0.494, 6.984, 5.547], [-4.87, 2.608, 5.547], [-4.87, 6.984, 5.547], [-4.87, 11.359, 5.547], [-0.494, 2.608, 5.547], [-2.69, 6.176, 5.5], [-2.69, 10.552, 5.5], [-7.066, 6.176, 5.5], [1.685, 6.176, 5.5], [-2.69, 1.8, 5.5], [-0.43, 4.792, 6.126], [-0.43, 9.167, 6.126], [-4.805, 4.792, 6.126], [-4.805, 9.167, 6.126], [-0.43, 0.416, 6.126], [-2.654, 8.328, 6.346], [-7.03, 3.952, 6.346], [1.721, 3.952, 6.346], [1.721, 8.328, 6.346], [-2.654, 3.952, 6.346], [-1.749, 6.091, 7.622], [-1.749, 10.467, 7.622], [-6.125, 6.091, 7.622], [2.627, 6.091, 7.622], [-1.749, 1.715, 7.622], [-3.975, 6.967, 7.635], [-3.975, 11.342, 7.635], [0.401, 2.591, 7.635], [0.401, 6.967, 7.635], [-3.975, 2.591, 7.635], [-1.778, 8.342, 8.458], [-6.154, 3.966, 8.458], [-6.154, 8.342, 8.458], [2.598, 8.342, 8.458], [-1.778, 3.966, 8.458], [-3.92, 4.831, 8.503], [-3.92, 9.207, 8.503], [-8.296, 4.831, 8.503], [0.456, 4.831, 8.503], [0.456, 9.207, 8.503], [-0.475, 7.022, 9.759], [-4.844, 2.659, 9.762], [-4.832, 7.011, 9.759], [-4.843, 11.409, 9.751], [-0.466, 2.64, 9.771], [-2.604, 6.13, 9.862], [-2.596, 10.52, 9.85], [-6.957, 6.125, 9.845], [1.755, 6.156, 9.817], [-2.616, 1.763, 9.864], [-0.385, 4.778, 10.659], [-0.423, 9.155, 10.65], [-4.757, 4.767, 10.684], [-4.776, 9.151, 10.612], [-0.422, 0.395, 10.655], [-2.642, 8.26, 10.684], [-7.005, 3.903, 10.69], [1.764, 3.873, 10.668], [1.71, 8.263, 10.689], [-2.631, 3.876, 10.715], [-1.702, 6.112, 11.97], [-1.712, 10.526, 11.953], [-6.059, 6.114, 11.976], [2.648, 6.137, 11.874], [-1.735, 1.715, 11.966], [-3.928, 6.994, 12.239], [-3.996, 11.394, 12.072], [0.462, 2.552, 12.048], [0.42, 6.957, 12.231], [-3.942, 2.613, 12.294], [-1.756, 8.355, 12.858], [-6.123, 3.983, 12.885], [-5.987, 8.387, 12.794], [2.574, 8.283, 12.9], [-1.64, 3.943, 12.832], [-3.848, 4.803, 12.8], [-3.898, 9.251, 12.695], [-8.321, 4.793, 12.778], [0.559, 4.756, 12.736], [0.419, 9.177, 12.743], [-2.557, 13.994, 14.85], [-3.157, 11.321, 14.373], [0.609, 17.437, 15.023], [-0.029, 14.904, 14.783], [-4.64, 15.726, 14.34], [-5.19, 13.09, 14.948], [-5.796, 10.421, 14.501], [-2.106, 16.594, 14.924], [-6.721, 17.489, 14.965], [-7.215, 14.836, 14.646], [-7.826, 12.14, 14.764], [-4.146, 18.366, 15.047], [-0.494, 12.185, 14.786], [-9.876, 13.957, 14.792], [-6.142, 20.052, 14.708], [-1.528, 15.075, 17.162], [-2.113, 12.43, 17.084], [-2.649, 9.841, 17.136], [1.102, 15.938, 17.168], [-3.606, 16.814, 17.175], [-4.136, 14.206, 17.146], [-4.695, 11.541, 17.072], [-0.954, 17.716, 17.173], [-5.638, 18.582, 17.221], [-6.183, 15.92, 17.09], [-6.768, 13.323, 17.135], [-2.941, 19.47, 17.136], [-8.267, 17.695, 17.175], [-8.787, 15.067, 17.102], [-9.39, 12.437, 17.1], [-0.441, 16.197, 19.435], [-1.024, 13.572, 19.435], [-1.608, 10.946, 19.435], [-2.191, 8.321, 19.435], [-2.483, 17.948, 19.435], [-3.066, 15.322, 19.435], [-3.65, 12.697, 19.435], [-4.233, 10.071, 19.435], [-4.525, 19.698, 19.435], [-5.108, 17.072, 19.435], [-5.692, 14.447, 19.435], [-6.275, 11.822, 19.435], [-7.15, 18.823, 19.435], [-7.734, 16.197, 19.435], [-8.317, 13.572, 19.435], [-2.58, 13.864, 21.682], [-3.164, 11.238, 21.682], [0.628, 17.364, 21.682], [0.045, 14.739, 21.682], [-4.622, 15.614, 21.682], [-5.206, 12.988, 21.682], [-5.789, 10.363, 21.682], [-1.997, 16.489, 21.682], [-6.664, 17.364, 21.682], [-7.248, 14.739, 21.682], [-7.831, 12.113, 21.682], [-4.039, 18.239, 21.682], [-0.538, 12.113, 21.682], [-9.873, 13.864, 21.682], [-6.081, 19.99, 21.682]]}, "structure_relaxed_by_DFT": {"cell_angstrom": [[4.376, 8.751, 0.0], [-8.751, 4.376, 0.0], [0.0, 0.0, 27.182]], "elements": ["Co", "Co", "Co", "Co", "Co", "Si", "Si", "Si", "Si", "Si", "Si", "Si", "Si", "Si", "Si", "Co", "Co", "Co", "Co", "Co", "Co", "Co", "Co", "Co", "Co", "Si", "Si", "Si", "Si", "Si", "Si", "Si", "Si", "Si", "Si", "Co", "Co", "Co", "Co", "Co", "Co", "Co", "Co", "Co", "Co", "Si", "Si", "Si", "Si", "Si", "Si", "Si", "Si", "Si", "Si", "Co", "Co", "Co", "Co", "Co", "Co", "Co", "Co", "Co", "Co", "Si", "Si", "Si", "Si", "Si", "Si", "Si", "Si", "Si", "Si", "Co", "Co", "Co", "Co", "Co", "Pd", "Pd", "Pd", "Pd", "Pd", "Pd", "Pd", "Pd", "Pd", "Pd", "Pd", "Pd", "Pd", "Pd", "Pd", "Pd", "Pd", "Pd", "Pd", "Pd", "Pd", "Pd", "Pd", "Pd", "Pd", "Pd", "Pd", "Pd", "Pd", "Pd", "Pd", "Pd", "Pd", "Pd", "Pd", "Pd", "Pd", "Pd", "Pd", "Pd", "Pd", "Pd", "Pd", "Pd", "Pd", "Pd", "Pd", "Pd", "Pd", "Pd", "Pd", "Pd", "Pd", "Pd", "Pd", "Pd", "Pd", "Pd", "Pd", "Pd"], "positions_angstrom": [[-0.494, 6.984, 5.547], [-4.87, 2.608, 5.547], [-4.87, 6.984, 5.547], [-4.87, 11.359, 5.547], [-0.494, 2.608, 5.547], [-2.69, 6.176, 5.5], [-2.69, 10.552, 5.5], [-7.066, 6.176, 5.5], [1.685, 6.176, 5.5], [-2.69, 1.8, 5.5], [-0.43, 4.792, 6.126], [-0.43, 9.167, 6.126], [-4.805, 4.792, 6.126], [-4.805, 9.167, 6.126], [-0.43, 0.416, 6.126], [-2.654, 8.328, 6.346], [-7.03, 3.952, 6.346], [1.721, 3.952, 6.346], [1.721, 8.328, 6.346], [-2.654, 3.952, 6.346], [-1.749, 6.091, 7.622], [-1.749, 10.467, 7.622], [-6.125, 6.091, 7.622], [2.627, 6.091, 7.622], [-1.749, 1.715, 7.622], [-3.975, 6.967, 7.635], [-3.975, 11.342, 7.635], [0.401, 2.591, 7.635], [0.401, 6.967, 7.635], [-3.975, 2.591, 7.635], [-1.778, 8.342, 8.458], [-6.154, 3.966, 8.458], [-6.154, 8.342, 8.458], [2.598, 8.342, 8.458], [-1.778, 3.966, 8.458], [-3.92, 4.831, 8.503], [-3.92, 9.207, 8.503], [-8.296, 4.831, 8.503], [0.456, 4.831, 8.503], [0.456, 9.207, 8.503], [-0.467, 7.02, 9.782], [-4.836, 2.66, 9.788], [-4.827, 7.011, 9.784], [-4.837, 11.411, 9.768], [-0.459, 2.638, 9.79], [-2.606, 6.14, 9.858], [-2.598, 10.526, 9.851], [-6.956, 6.132, 9.844], [1.756, 6.158, 9.821], [-2.616, 1.771, 9.858], [-0.393, 4.779, 10.654], [-0.426, 9.155, 10.648], [-4.764, 4.773, 10.682], [-4.776, 9.157, 10.612], [-0.426, 0.396, 10.651], [-2.637, 8.277, 10.687], [-7.001, 3.917, 10.685], [1.769, 3.892, 10.671], [1.713, 8.276, 10.686], [-2.63, 3.89, 10.711], [-1.709, 6.123, 11.965], [-1.698, 10.537, 11.956], [-6.059, 6.123, 11.982], [2.658, 6.147, 11.884], [-1.731, 1.722, 11.962], [-3.934, 6.999, 12.2], [-3.988, 11.401, 12.051], [0.46, 2.555, 12.023], [0.412, 6.965, 12.169], [-3.936, 2.62, 12.242], [-1.737, 8.349, 12.839], [-6.115, 3.982, 12.864], [-5.981, 8.389, 12.786], [2.584, 8.285, 12.88], [-1.633, 3.948, 12.808], [-3.832, 4.817, 12.802], [-3.882, 9.262, 12.708], [-8.309, 4.804, 12.784], [0.575, 4.768, 12.736], [0.431, 9.188, 12.751], [-2.55, 13.983, 14.835], [-3.168, 11.32, 14.34], [0.611, 17.443, 15.006], [-0.03, 14.911, 14.772], [-4.631, 15.723, 14.306], [-5.186, 13.099, 14.922], [-5.799, 10.423, 14.491], [-2.112, 16.595, 14.91], [-6.711, 17.489, 14.941], [-7.213, 14.843, 14.636], [-7.815, 12.153, 14.754], [-4.149, 18.381, 15.017], [-0.491, 12.196, 14.762], [-9.878, 13.968, 14.769], [-6.14, 20.067, 14.704], [-1.533, 15.083, 17.129], [-2.113, 12.431, 17.045], [-2.645, 9.85, 17.102], [1.102, 15.945, 17.144], [-3.617, 16.82, 17.139], [-4.136, 14.216, 17.106], [-4.693, 11.544, 17.034], [-0.959, 17.72, 17.133], [-5.644, 18.593, 17.186], [-6.184, 15.926, 17.062], [-6.763, 13.326, 17.1], [-2.942, 19.473, 17.098], [-8.27, 17.704, 17.133], [-8.783, 15.073, 17.061], [-9.389, 12.446, 17.064], [-0.443, 16.194, 19.384], [-1.026, 13.569, 19.384], [-1.61, 10.944, 19.384], [-2.193, 8.318, 19.384], [-2.485, 17.945, 19.384], [-3.068, 15.319, 19.384], [-3.652, 12.694, 19.384], [-4.235, 10.068, 19.384], [-4.527, 19.695, 19.384], [-5.11, 17.07, 19.384], [-5.694, 14.444, 19.384], [-6.277, 11.819, 19.384], [-7.152, 18.82, 19.384], [-7.736, 16.194, 19.384], [-8.319, 13.569, 19.384], [-2.582, 13.861, 21.631], [-3.166, 11.235, 21.631], [0.627, 17.361, 21.631], [0.043, 14.736, 21.631], [-4.624, 15.611, 21.631], [-5.208, 12.986, 21.631], [-5.791, 10.36, 21.631], [-1.999, 16.486, 21.631], [-6.666, 17.361, 21.631], [-7.25, 14.736, 21.631], [-7.833, 12.11, 21.631], [-4.041, 18.236, 21.631], [-0.54, 12.11, 21.631], [-9.875, 13.861, 21.631], [-6.083, 19.987, 21.631]]}, "work_of_adhesion_is_capped": "The calculated work to part is larger than the metal's own work of cohesion, so the work of adhesion is the latter. The work to part is the interface's, and a margin of under about 0.1 J/m² doesn't settle which would break first.", "notes_on_the_results": {"warnings": ["By PET-MAD's energies of known phases, these two would react, by 0.18 eV an atom. This is their contact before any new phase has grown."]}, "run_times": ["search of a film's placings with PET-MAD (140 atoms): 119 s on 16 vCPUs (AMD EPYC).", "r²SCAN+rVV10 relaxation of a slab, 5 runs (60 to 140 atoms): 105 to 562 s each on 16 vCPUs (AMD EPYC, Intel Xeon)."]}